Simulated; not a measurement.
{"title": "H• breaking the Si–N back bond of (*N)₃SiF, from the N side, on amorphous Si₃N₄ with 4.3 F and 4.3 NH per nm², at site 1", "sort": "a radical's attack on a back bond", "process": "chemical etching, by neutral molecules or atoms in a vacuum, with no ions, light or solvent", "equation": "(*N)₃SiF + H(g) → (*N)₂SiF• + *NH", "notation": "A star marks an atom that is bound to the rest of the solid, a dot a dangling bond, and (g) one molecule or atom in the gas.", "surface": "amorphous Si₃N₄ with 4.3 F and 4.3 NH per nm². The values are those of this slab's site 1 alone, and a glass's other sites can differ widely, even with the same formula.", "molecules": ["H, hydrogen atom"], "series": [{"series": "A radical breaks one of a surface atom's bonds (the surface: amorphous Si₃N₄ with 4.3 F and 4.3 NH per nm²; the site: 1; the bond: to *N (a back bond); the atom's end groups: F; the atom's bonds to the solid: 3; the atom that the radical attacks: its neighbour)", "what_changes": "the etchant", "here": "H"}, {"series": "A radical breaks one of a surface atom's bonds (the etchant: H; the surface: amorphous Si₃N₄ with 4.3 F and 4.3 NH per nm²; the site: 1; the bond: to *N (a back bond); the atom's end groups: F; the atom's bonds to the solid: 3)", "what_changes": "the atom that the radical attacks", "here": "its neighbour"}, {"series": "A radical breaks one of a surface atom's bonds (the etchant: H; the atom's end groups: F; the atom's bonds to the solid: 3; the atom that the radical attacks: its neighbour; the kind of bond: one to the solid)", "what_changes": "the surface and its site", "here": "amorphous Si₃N₄ with 4.3 F and 4.3 NH per nm²; site 1; (*N)₃SiF; bond to *N (a back bond)"}, {"series": "A radical breaks one of a surface atom's bonds (the etchant: H; the surface: amorphous Si₃N₄ with 4.3 F and 4.3 NH per nm²; the site: 1; the atom's end groups at first: F; the atom that the radical attacks: its neighbour; the kind of bond: one to the solid; the earlier steps' gas: HF)", "what_changes": "the number of earlier steps on that atom", "here": "0, (*N)₃SiF, bond to *N (a back bond)"}], "method": {"slab": "The slab was cut from a glass that learned NEP potentials quenched from the melt, and that r²SCAN+rVV10 relaxed to zero stress. Its lower part is held, and the cut bonds there are capped with H. The learned PET-MAD-S 1.6 annealed both the glass and the slab's top, and r²SCAN+rVV10 then chose among several forms. For this record DFT relaxed all but the 39 held atoms of the slab's 95 (Si₃₁N₄₁H₁₈F₅), in a periodic cell of 10.73 by 10.87 Å at 87° (1.16 nm²) that is 22.5 Å high. The cell's sides and the held atoms' places were set beforehand, with our DFT code, another plane-wave PAW code.", "dft": "Plane-wave PAW DFT in VASP 6.6.1, with a cutoff of 500 eV, the Γ point alone, Gaussian smearing of 0.01 eV and a dipole correction. Each gas is one molecule in a box, at the same cutoff. The PAW datasets are VASP's F_GW_new, H_GW, N_GW_new and Si, whose projectors are applied in real space on slabs. Structures were converged on r²SCAN+rVV10's own forces, to 0.03 eV/Å unless a doubt says otherwise, by our optimiser, in which a learned potential only chooses the next point. Each energy is then a single point from a fresh start, with its total moment held at a whole number. Where a closed shell on a slab had orbitals that polarise easily, or a narrow gap, a start with opposed moments was tried too, and a triplet if that won, if the gap was narrow or, in r²SCAN+rVV10, if one atom had filled and empty levels close together. A molecule with a small gap was tried at other total moments. Other methods began from r²SCAN+rVV10's moments, and on a slab kept an open shell's total. The lowest state is given, and that search can miss a lower one. The values in HSE06-D3(BJ), rev-vdW-DF2 and RPBE are such single points on r²SCAN+rVV10's structures, and not those methods' own minima or saddles. RPBE has no dispersion term, so can put a state that dispersion binds, as it does a large adsorbed molecule, far too high. Short launches in RPBE start each run, seed its spins, and print the charges of r²SCAN+rVV10's orbitals, which they then hold still. Their energies and forces, of which VASP can warn, aren't used. HSE06's exact exchange is on VASP's coarser grid (PRECFOCK = Fast), which by an estimate puts about 1% of such cases off by 0.02 to 0.05 eV, or over 10% of a small value.", "search": "Paths were searched with the potential PET-MAD (PET-MAD-S 1.6, learned from r²SCAN without spin), with D3(BJ) added. From 3 choices of reacting atoms it relaxed 97 poses with the bonds half made, tried to climb from 7 of them to saddles, and drove the bonds from 10 other starts, and found 5 paths, repeats included. 2 of the lowest paths were then tried in DFT. The record gives one that runs downhill from the gas if there is one, and otherwise the lowest, preferring those without side reactions. Each saddle has a negative curvature in DFT, and was followed down on both sides. A lower path, or another reaction altogether, may exist. Any barrier between the gas and the path's start wasn't searched for in DFT. Beside those counts, a second search from 23 new starts, with another learned potential, offered DFT one further path. Paths that begin after some other reaction were refused. That was so for 3 of the first search's tries, so another reaction may come first. The lowest product was also sought by a second search, from new starts. Products with no other broken bond were also sought from every side of the bond. In a further try DFT led the etchant to the bond along 5 open lines, which PET-MAD had helped to choose. On a line, one of the etchant's atoms was held near points 0.2 Å apart while the rest relaxed roughly, and was then let go. Saddles were sought freely from the humps of any line that ended as asked. Of 5 starts, 5 gave the step's new bonds with no other change, and none took the etchant to another atom or bond. That gave no whole path that could be used. The adsorbed complex was relaxed from a minimum that this try or an earlier search had met.", "zero_point_terms": "They are harmonic, from the vibrations of 8 atoms at and around the reacting bonds, with all the others held. DFT's are from central differences of 0.03 Å, which soften the turning of an X–H, so that a free H₂'s or HF's reads up to about 200i cm⁻¹. "}, "known_errors": ["For five abstractions of H from silanes and germane by H or Br atoms in the gas, whose measured activation energies are 0.03 to 0.22 eV, r²SCAN+rVV10 and HSE06-D3(BJ) gave no barrier, and CCSD(T) on r²SCAN+rVV10's paths was 67% too low, so all missed our mark. The highest step of one atom's removal didn't predict the measured activation energies of eight whole etches of Si and SiO₂, and missed our mark. Three of those, all by halogens or their atoms, had a stage for which no path to a stable product was found, and the other five were off by 0.8 eV on average (about 80%). These checks, and any counts of repeated searches, are from calculations in our DFT code, another code. The quickest 26 of 28 steps that were searched afresh in both codes had the same sort of outcome, though in one a search found only a part of the path. Their r²SCAN+rVV10 barriers and other energies differed by a mean 0.018 eV (under 2%), and by at most 0.05 eV but for two reaction energies (0.13 and 0.28 eV), whose searches probably found different products. The other 2 weren't compared.", "In a random 44 steps with a whole barrier, a harder search from another seed moved that by a mean 0.04 eV (3%), and lowered no highest saddle by over 0.05 eV, but in two it found only a barrier 0.3 or 0.5 eV (5 or 48%) higher. Of eight with a partial or stray path, it lowered one by 1.05 eV (75% of those barriers' mean). Of 11 with no barrier, it gave a saddle in one. ", "Energies are electronic ones, extrapolated to no smearing, with no zero-point, thermal or entropy terms and no spin–orbit coupling. They hold for this slab and coverage, and the slab's size wasn't varied for this case.", "A radical's barrier depends on the side from which it comes, and even a harder search can miss the best side. "], "doubts": ["Semilocal DFT spreads an unpaired electron too widely, which usually lowers a radical's barriers, and can remove them.", "This is one patch of 1.2 nm² of one glass, whose sites differ from each other and from other patches'. Its top has tetrahedra that share an edge, which may be unusually reactive.", "Some of these results are doubtful; see the notes after them."], "reacting_bonds": {"mechanism_searched": "The radical binds to N, and the bond parts. An attack on the bond's other atom is another step.", "site_and_mechanism": "directly", "bonds_to_form": ["N66–H96"], "bonds_to_break": ["Si71–N66"]}, "outcome": "One saddle was found on the path. One line along which DFT led the etchant did end with the step's bonds made and parted, though it gave no saddle that leads there. In r²SCAN+rVV10 its rough points rose by up to 0.29 eV, and its top lay at +0.20 eV from the reactants apart.", "values": [{"quantity": "barrier, for a later part of the step"}, {"quantity": "saddle's energy from the gas, for a later part of the step"}, {"quantity": "reverse barrier, for a part of the step"}, {"quantity": "largest rise"}, {"quantity": "adsorption energy", "definition": "The energy of the adsorbed complex less that of the reactants apart. It's negative where the gas binds, before it reacts. Only places near the reacting sites were searched.", "eV": {"r²SCAN+rVV10": -0.17, "HSE06-D3(BJ)": 0.03, "rev-vdW-DF2": -0.28, "RPBE": -0.01}}, {"quantity": "reaction energy", "definition": "The energy of the path's end less that of the reactants apart. It's negative where the step releases energy. The product is the minimum in which this path ends, and may not be the lowest.", "eV": {"r²SCAN+rVV10": 1.1, "HSE06-D3(BJ)": 1.07, "rev-vdW-DF2": 0.93, "RPBE": 1.08}}, {"quantity": "reaction energy to the lowest product found", "definition": "The same equation's energy, to the lowest product of a separate search over sites and conformers, which a learned potential proposed and DFT relaxed. No path to that product was calculated. This case's series take this value. Its route or site: directly. In it N58 is bonded to H96, Si61 and Si41; Si71 is bonded to F95, N70 and N66; H96 is bonded to N58.", "eV": {"r²SCAN+rVV10": -1.05, "HSE06-D3(BJ)": -0.97, "rev-vdW-DF2": -1.09, "RPBE": -0.99}, "agreement": "The slab's 3 methods with dispersion agree on the sign, and span 0.12 eV, or 11% of r²SCAN+rVV10's value. RPBE, without dispersion, has the same sign as r²SCAN+rVV10."}], "states": {"about": "All of these are r²SCAN+rVV10's, unless a key names another method. An atom's number is its place in the cell, and a bonded neighbour is any atom within about 1.3 times the sum of the covalent radii, which at a saddle can be a mere contact. Energies count from the surface before the step, with any arriving gas far away. An imaginary wavenumber is from DFT's curvature along a direction that the optimiser's model gave, so its size is roughly a lower limit. Stiff vibrations are the harmonic ones above 1300 cm⁻¹, of the atoms around the reacting bonds alone. An atom's moment is that within its Voronoi cell. A slab's gap and edges are those of the whole thin slab at its k-points, surface states and underside included, so they aren't the material's own. The dipole is the whole cell's, and is positive where its positive end is on top. Bader's charges are from VASP's smooth valence density, in basins that critic2 found, and in tests lay up to 0.23 e from those of our DFT code (about 6% of Si's, and 10% of H's). ", "in_order": [{"state": "the surface before the step", "is": "a minimum", "lengths_Å": {"Si71–N66": 1.73}, "bonded_neighbours_Å": {"N66": "Si71 1.73, Si63 1.74, Si51 1.74", "Si71": "F95 1.58, N66 1.73, N70 1.77, N58 1.80"}, "bader_charges_e": {"N66": -2.31, "Si71": 3.12}, "gap_eV": {"r²SCAN+rVV10": 4.04, "HSE06-D3(BJ)": 4.96}, "band_edges_from_the_vacuum_eV": {"r²SCAN+rVV10": {"highest_filled": -6.24, "lowest_empty": -2.2}, "HSE06-D3(BJ)": {"highest_filled": -6.93, "lowest_empty": -1.96}}, "dipole_e_Å": -0.63}, {"state": "the arriving gas", "is": "an atom of H", "bonded_neighbours_Å": {"H96": "none"}, "bader_charges_e": {"H96": 0.0}, "moments_muB": {"molecule": 1.0, "H96": 1.0}}, {"state": "the adsorbed complex", "is": "a minimum off the path, the lowest that was found with the gas whole, which may lie at another site", "energy_eV": -0.17, "lengths_Å": {"H96–Si69": 1.79, "H96–N70": 2.15}, "bonded_neighbours_Å": {"Si69": "N72 1.74, N70 1.76, N50 1.78, N57 1.80, H96 1.79", "N70": "Si69 1.76, Si71 1.77, Si60 1.79", "H96": "Si69 1.79"}, "bader_charges_e": {"Si69": 3.02, "N70": -2.17, "H96": -0.17}, "moments_muB": {"cell": 1.0, "H96": 0.59, "N70": 0.21}, "gap_eV": {"r²SCAN+rVV10": 1.28, "HSE06-D3(BJ)": 2.08}, "dipole_e_Å": -0.63, "other_bonds_since_the_reactants": "Si69–H96 formed"}, {"state": "the path's start", "is": "a minimum", "energy_eV": 0.01, "lengths_Å": {"N66–H96": 1.03, "Si71–N66": 1.87}}, {"state": "the saddle", "is": "a saddle", "lengths_Å": {"N66–H96": 1.02, "Si71–N66": 2.83}, "angles_deg": {"Si71–N66–H96": 85}, "stiff_vibrations_per_cm": [3450], "bonded_neighbours_Å": {"N66": "H96 1.02, Si63 1.74, Si51 1.75", "Si71": "F95 1.57, N58 1.72, N70 1.74, N72 2.31", "H96": "N66 1.02"}, "bader_charges_e": {"N66": -1.98, "Si71": 2.95, "H96": 0.46}, "moments_muB": {"cell": 1.0, "Si61": 0.41}, "gap_eV": {"r²SCAN+rVV10": 1.26, "HSE06-D3(BJ)": 1.65}, "dipole_e_Å": -0.34, "other_bonds_since_the_reactants": "Si71–N72 formed"}, {"state": "the path's end", "is": "a minimum", "energy_eV": 1.1, "lengths_Å": {"N66–H96": 1.02, "Si71–N66": 3.3}, "stiff_vibrations_per_cm": [3519], "bonded_neighbours_Å": {"N66": "H96 1.02, Si63 1.71, Si51 1.72", "Si71": "F95 1.58, N58 1.76, N70 1.77, N72 1.78, Si69 2.53", "H96": "N66 1.02"}, "bader_charges_e": {"N66": -2.01, "Si71": 3.12, "H96": 0.48}, "moments_muB": {"cell": 1.0, "Si61": 0.43}, "gap_eV": {"r²SCAN+rVV10": 1.46, "HSE06-D3(BJ)": 1.93}, "dipole_e_Å": -0.54, "other_bonds_since_the_reactants": "N39–Si69 and Si71–N72 formed, and Si69–N72 parted"}]}, "structures": {"about": "Positions in Å of the reacting groups and the atoms that hold them, with the vacuum along +z. The minima and saddles are r²SCAN+rVV10's. The slab is periodic in its plane, so two bonded atoms may be printed a cell apart.", "the path's start": "Si51 3.76 2.43 11.58; N58 -0.10 1.37 12.25; Si63 1.56 4.41 12.46; N66 2.36 2.76 12.77; Si69 1.55 -1.50 12.87; N70 2.37 -0.04 13.35; Si71 1.28 1.32 13.27; N72 0.28 -2.06 13.89; F95 0.92 1.80 14.74; H96 2.88 2.95 13.64", "the saddle": "Si51 3.68 2.47 11.65; N58 -0.26 1.20 12.33; Si63 1.50 4.32 12.44; N66 2.34 2.82 12.71; Si69 1.65 -1.54 12.63; N70 2.38 -0.15 13.36; Si71 0.81 0.58 13.52; N72 0.25 -1.65 13.75; F95 0.63 1.28 14.93; H96 2.67 2.83 13.68", "the path's end": "Si51 3.69 2.48 11.66; N58 -0.24 1.17 12.41; Si63 1.51 4.34 12.46; N66 2.37 2.87 12.68; Si69 1.85 -1.31 12.08; N70 2.31 -0.17 13.31; Si71 0.62 0.25 13.65; N72 -0.07 -1.38 13.84; F95 0.55 1.04 15.02; H96 2.50 2.65 13.66"}, "notes_on_the_results": {"doubts": ["By the path's end, Si69–N72 parted too. The equation doesn't show that, and the energies include it.", "Another proposed path, which might be lower, came to nothing in DFT. The path has a hump, at which no saddle was found."]}, "run_times": ["search for the step's paths with the learned potential PET-MAD and D3(BJ) (96 atoms): 3,946 s on 16 vCPUs (AMD EPYC).", "starts for a second search with the learned potential PET-MAD and D3(BJ) (96 atoms): 188 s on 8 vCPUs (AMD EPYC).", "searches for saddles and their ends with a learned potential, and not DFT (96 atoms): 41 s on one shared H100.", "single points on a second search's paths with the learned potential PET-MAD and D3(BJ) (96 atoms): 78 s on 4 vCPUs (AMD EPYC).", "r²SCAN+rVV10 relaxation in VASP, with the learned potential PET-MAD choosing the steps (95 atoms): 328 s on 16 vCPUs (AMD EPYC).", "r²SCAN+rVV10 single point in VASP, after a rough start in RPBE, 11 runs (95 to 96 atoms): 191 to 501 s each on 32 vCPUs (AMD EPYC, Intel Xeon).", "r²SCAN+rVV10 relaxation of a molecule in VASP, with the learned potential PET-MAD choosing the steps (1 atoms): 103 s on 8 vCPUs (AMD EPYC).", "r²SCAN+rVV10 single point of a molecule in VASP, after a rough start in RPBE (1 atoms): 146 s on 8 vCPUs (AMD EPYC).", "r²SCAN+rVV10 search for saddles and their ends in VASP, with the learned potential PET-MAD choosing the steps, 2 runs (96 atoms): 11,573 to 16,014 s each on 32 vCPUs (AMD EPYC, Intel Xeon).", "r²SCAN+rVV10 relaxation in VASP, with the learned potential PET-MAD choosing the steps, 7 runs (95 to 96 atoms): 179 to 1,376 s each on 32 vCPUs (AMD EPYC, Intel Xeon).", "search for the lowest product with the learned potential PET-MAD and D3(BJ) (96 atoms): 481 s on 16 vCPUs (AMD EPYC).", "first guesses at the step's saddles with the learned potential PET-MAD and D3(BJ) (96 atoms): 189 s on 16 vCPUs (AMD EPYC).", "relaxations with a learned potential, and not DFT (96 atoms): 28 s on one shared H100.", "checks of the proposed structures with the learned potential PET-MAD and D3(BJ) (96 atoms): 22 s on 8 vCPUs (Intel Xeon).", "rev-vdW-DF2 single point in VASP, after a rough start in RPBE, 6 runs (95 to 96 atoms): 136 to 269 s each on 16 vCPUs (AMD EPYC, Intel Xeon).", "RPBE single point in VASP, after a rough start in RPBE, 6 runs (95 to 96 atoms): 152 to 208 s each on 16 vCPUs (AMD EPYC, Intel Xeon).", "HSE06-D3(BJ) single point in VASP, after a rough start in RPBE, 6 runs (95 to 96 atoms): 251 to 477 s each on 32 vCPUs (AMD EPYC, Intel Xeon).", "rev-vdW-DF2 single point of a molecule in VASP, after a rough start in RPBE (1 atoms): 72 s on 8 vCPUs (AMD EPYC).", "RPBE single point of a molecule in VASP, after a rough start in RPBE (1 atoms): 32 s on 8 vCPUs (Intel Xeon).", "HSE06-D3(BJ) single point of a molecule in VASP, after a rough start in RPBE (1 atoms): 55 s on 8 vCPUs (AMD EPYC).", "r²SCAN+rVV10 force constants by finite differences in VASP, 5 runs (95 to 96 atoms): 1,728 to 3,864 s each on 32 vCPUs (AMD EPYC, Intel Xeon).", "r²SCAN+rVV10 force constants by finite differences in VASP (1 atoms): 307 s on 8 vCPUs (AMD EPYC).", "search for open lines to the bond with the learned potential PET-MAD and D3(BJ) (96 atoms): 157 s on 16 vCPUs (Intel Xeon).", "r²SCAN+rVV10 search for a direct attack in VASP, with the learned potential PET-MAD choosing the steps, 5 runs (96 atoms): 7,318 to 10,290 s each on 32 vCPUs (AMD EPYC, Intel Xeon).", "search for an intact product with the learned potential PET-MAD and D3(BJ) (96 atoms): 650 s on 16 vCPUs (AMD EPYC)."]}